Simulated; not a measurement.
{"formula": "ScIrAl", "space_group": "Pnma", "property": "plasma frequency and Fermi velocity", "method": {"name": "r²SCAN", "program": "The DFT code and BoltzTraP2 26.3.1", "known_error": "In our tests on 28 metals, its plasma frequencies missed the measured ones by 13% in the median and were mostly too high, most of all in the magnets Fe and FeSn, at 1.7 and 2.6 times the measured."}, "notes": ["BoltzTraP2 interpolated the bands from 440 irreducible k-points. The sums over the Fermi surface are at 300 K, without spin–orbit coupling. The plasma frequency is Drude's, unscreened. All electrons are taken to have one mean free path λ, which isn't calculated. Correlations that make electrons heavier are left out."], "caution": "The crystal's structure or ground state is in some doubt; see the notes after the results.", "structure": {"cell": {"a": 6.702, "b": 4.363, "c": 7.032}, "sites": [["Sc", "4c", 0.0118, 0.25, 0.1915], ["Ir", "4c", 0.3321, 0.25, 0.9434], ["Al", "4c", 0.1993, 0.25, 0.6127]], "relaxed_in": "r²SCAN", "starting_structure": "a calculated one from the Open Quantum Materials Database"}, "values": {"plasma_frequency_eV": 3.09, "rms_fermi_velocity_1e5_m_per_s": 3.15, "resistivity_times_mean_free_path_1e-16_ohm_m2": 17.2, "lowest_plasma_frequency_eV": 2.51, "highest_plasma_frequency_eV": 3.48, "resistivity_times_mean_free_path_along_best_axis_1e-16_ohm_m2": 14.1, "resistivity_times_mean_free_path_along_worst_axis_1e-16_ohm_m2": 23.8}, "ground_state": {"method": "r²SCAN", "program": "dft", "energy_above_hull_meV_per_atom": 63, "magnetic_order": "none"}, "notes_on_the_results": {"notes": ["The plasma frequency is 3.48 eV along b, 3.19 along a and 2.51 along c, with a root mean square of 3.09. On their own k-mesh, these sums have 0.63 states per eV and atom at the Fermi level.", "The resistivity times λ is 14.1 × 10⁻¹⁶ Ω m² along b, 16.4 along a and 23.8 along c, with a harmonic mean of 17.2.", "The remaining notes are on the crystal's structure and ground state.", "Another structure of this formula, one from OQMD in space group Pnma too but with its atoms arranged differently, lies 42 meV per atom below the crystal."]}, "run_times": {"this_property": ["r²SCAN single point with band energies, 5 runs (12 atoms, 224 k-points): from 8 s (bands at 72 k-points) to 14 s (bands at 320 k-points) on 16 vCPUs (AMD EPYC), summing to 56 s.", "BoltzTraP2, band interpolation and Boltzmann transport, 3 runs (12 atoms, 6 bands): from 2 s (72 irreducible k-points) to 4 s (440 irreducible k-points) on 4 vCPUs (AMD EPYC), summing to 9 s.", "Together these used 16 vCPU-minutes."]}}